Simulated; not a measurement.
{"formula": "Sr2Mg(BO3)2", "space_group": "R-3m", "property": "refractive index and optical absorption", "method": {"name": "r²SCAN by independent particles, moved to HSE06's gap, without excitons, local fields, phonons or spin–orbit coupling", "program": "dft", "known_error": "In our tests on 54 crystals with direct gaps over 1.2 eV, it missed the refractive index measured below the gap by 3% on average, while Abbe numbers were about a quarter too high, and absorption near the edge was often only half the measured."}, "notes": ["The onsets share the error of HSE06's gap. In our tests on 19 crystals other than halides to which it gave over 6 eV, HSE06 missed the measured gap, mostly an edge of absorption, by 0.65 eV on average, and was usually too narrow.", "The remaining notes are on the crystal's structure and ground state.", "The gap in r²SCAN is typically 20 to 30% too narrow, by our tests."], "caution": "The crystal's structure or ground state is in some doubt; see the notes after the results.", "values": {"refractive_index_at_long_wavelengths": 1.72, "electronic_permittivity": 2.96, "refractive_index_at_589_nm": 1.74, "refractive_index_at_589_nm_by_polarisation": {"across c": 1.76, "along c": 1.69}, "birefringence_at_long_wavelengths": 0.074, "birefringence_at_589_nm": 0.077, "abbe_number": 65, "onset_of_direct_absorption_at_1_per_μm_eV": 7.26, "onset_above_band_gap_eV": 1.07, "onset_of_direct_absorption_at_10_per_μm_eV": 7.81, "direct_absorption_at_589_nm_per_μm": 0, "efficiency_of_an_ideal_solar_cell_0.5_μm_thick_by_direct_absorption_percent": 0.0}, "structure": {"cell": {"a": 5.189, "c": 15.957}, "sites": [["Sr", "6c", 0, 0, 0.2207], ["Mg", "3a", 0, 0, 0], ["B", "6c", 0, 0, 0.4145], ["O", "18h", 0.1534, 0.8466, 0.5858]], "relaxed_in": "r²SCAN", "starting_structure": "a calculated one from the Open Quantum Materials Database"}, "ground_state": {"method": "r²SCAN", "program": "dft", "energy_above_hull_meV_per_atom": 14, "magnetic_order": "none"}, "notes_on_the_results": {"notes": ["Every transition is moved up by 1.01 eV, which makes the least direct gap 6.19 eV, as in HSE06. That is also its band gap.", "The transition across r²SCAN's least direct gap, at Γ, is forbidden or nearly so: its Kane energy 2|p|²/m is under 0.01 eV. The first transition at that point whose mean Kane energy is 1 eV or more lies 1.05 eV higher.", "Direct absorption that is under 1 per μm, but can still matter in a thick piece, begins at the least direct gap of 6.19 eV.", "Some polarisation reaches 1 per μm at 7.25 eV, and at 7.80 eV all of them do, a spread of 0.56 eV. By axis, it is first reached at 7.25 eV across c and 7.80 eV along c.", "Up to 13 eV, the mean ε₂, smoothed by 0.1 eV, has peaks of 4.3 at 10.1 eV and 3.0 at 12.3 eV.", "The remaining notes are on the crystal's structure and ground state.", "The crystal lies 14 meV per atom above another structure of this formula, a measured one (COD 2215221) in space group C2/m."]}, "run_times": {"this_property": ["HSE06 single point (11 atoms, 50 k-points): 6 s on 16 vCPUs (AMD EPYC).", "r²SCAN single point with independent-particle optics (11 atoms, 196 k-points, 76 bands, k·p interpolation between the k-points): 26 s on 4 vCPUs (AMD EPYC).", "r²SCAN single point with independent-particle optics (11 atoms, 196 k-points, 1 k-point for the optics, 30 empty bands): 8 s on 4 vCPUs (AMD EPYC).", "Together these used 3.9 vCPU-minutes."]}}